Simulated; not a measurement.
{"formula": "La4RhSn2", "space_group": "P2_1/m", "property": "electric field gradients and quadrupole couplings", "method": {"name": "r²SCAN", "program": "dft", "known_error": "In our tests on 74 crystals, none a known magnet or with a U, 83 quadrupole couplings lay typically 10% from the measured ones, but small ones can be far off, and in four salts with nearly degenerate d orbitals Fe's Mössbauer splittings were mostly 1.6 to 3 times too large."}, "notes": ["The gradients are for atoms at rest. Vzz is the tensor's principal value of largest size. A coupling is the size of eQVzz/h, for the isotope's tabulated quadrupole moment Q (Stone, IAEA, INDC(NDS)-0833, 2021). A site's number counts its element's sites in the structure's order.", "Spin–orbit coupling is left out, which can move the gradients at and beside Sn. In our tests it moved some heavy elements' by next to nothing, and Bi's in Bi₂Se₃ by over half.", "The gradients are those of the magnetic state, whose order, uneven filling of the orbitals or slight distortion can give a site a gradient or an asymmetry that the structure's symmetry forbids. Where it makes a site's atoms differ, the largest is given. An NQR line leaves out the hyperfine field of that order, which would split it."], "caution": "Some of these results are doubtful; see the notes after them.", "structure": {"cell": {"a": 6.88, "b": 7.145, "c": 9.55, "beta": 105.7}, "sites": [["La", "2e", 0.1878, 0.25, 0.1009], ["La", "2e", 0.7488, 0.25, 0.6131], ["La", "4f", 0.2929, 0.0022, 0.747], ["Rh", "2e", 0.4765, 0.25, 0.3715], ["Sn", "2e", 0.1192, 0.25, 0.4345], ["Sn", "2e", 0.6868, 0.25, 0.9491]], "relaxed_in": "r²SCAN", "starting_structure": "a calculated one from the Alexandria database"}, "values": {"sites": {"La1": {"Vzz_1e21_V_per_m2": -4.15, "asymmetry": 0.42, "Vzz_axis": "at 23° to its shortest bond (to Rh)", "isotope": "139La", "quadrupole_coupling_size_MHz": 20.7, "highest_NQR_line_MHz": 4.35}, "La2": {"Vzz_1e21_V_per_m2": 15.2, "asymmetry": 0.47, "Vzz_axis": "at 15° to its shortest bond (to Rh)", "isotope": "139La", "quadrupole_coupling_size_MHz": 75.7, "highest_NQR_line_MHz": 15.9}, "La3": {"Vzz_1e21_V_per_m2": 16.4, "asymmetry": 0.16, "Vzz_axis": "towards a neighbouring Rh", "isotope": "139La", "quadrupole_coupling_size_MHz": 81.7, "highest_NQR_line_MHz": 17.5}, "Rh": {"Vzz_1e21_V_per_m2": 23.4, "asymmetry": 0.43}, "Sn1": {"Vzz_1e21_V_per_m2": 7.7, "asymmetry": 0.9}, "Sn2": {"Vzz_1e21_V_per_m2": -8.52, "asymmetry": 0.64}}}, "ground_state": {"method": "r²SCAN", "program": "dft", "energy_above_hull_meV_per_atom": 83, "magnetic_order": "ferromagnetic", "kind_of_order_is_decided_in_this_method": false}, "notes_on_the_results": {"notes": ["At Rh, Sn1 and Sn2, a coarser mesh of k-points may change the gradient by up to a quarter, or by 0.04 × 10²¹ V/m² where it is small.", "Where the asymmetry is near 1, Vzz's sign and axis say little.", "The remaining notes are on the crystal's structure and ground state.", "The magnetic order is undecided, since the lowest states are too close to rank with confidence. DFT often gives a metal weak moments that the real one lacks, so this one's may not be real."]}, "run_times": {"this_property": ["r²SCAN single point with electric field gradients, 2 runs (14 atoms, spin-polarised): 2.4 min (200 k-points) and 4.4 min (420 k-points) on 16 vCPUs (Intel Xeon)."]}}